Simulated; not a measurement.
{"formula": "BaCa2Zn3", "space_group": "P4/mmm", "property": "optical response and colour of a metal", "method": {"name": "r²SCAN", "program": "dft", "known_error": "In our tests on 21 metals, its reflectance near 633 nm missed the measured one by 4 percentage points in the median, but by 19 to 28 in copper, TiN and AuAl₂, and in an earlier test by 38 in VN."}, "notes": ["The spectrum is that of independent particles, without local fields or spin–orbit coupling. The free electrons' damping isn't calculated, but taken as 0.1 eV. The transitions between bands are smeared by 0.1 eV, and their lifetimes, which would smooth peaks and dips, are left out.", "A reflectance is a flat surface's at normal incidence, and the colour is that of its mirror reflection in daylight. They and ε are means over polarisations. The film is free-standing and has that mean ε, and the sunlight is AM1.5G. The sphere is far smaller than the wavelength, and a value for a range is a mean over photon energy.", "The lowest plasmon is taken as the first energy at which ε₁ rises through zero with an ε₂ under 2, or under 5 if that zero is sharp. The strongest peak of energy loss can lie far higher. Over 8 eV ε₁ often grazes zero, so the plasmon can be many eV wide, and another zero could have counted. Its energy hasn't been tested against measurement."], "values": {"unscreened_plasma_energy_of_free_electrons_eV": 4.68, "least_unscreened_plasma_energy_over_polarisations_eV": 3.7, "polarisation_of_plasmon_and_onset": "across c", "lowest_plasmon_eV": 9.18, "interband_onset_eV": null, "reflectance_percent": {"450 nm": 56, "550 nm": 56, "633 nm": 66, "650 nm": 65}, "permittivity_at_633_nm": {"ε1": -8.9, "ε2": 10}, "interband_ε2": {"0.5 eV": 78, "0.75 eV": 43, "1 eV": 23, "1.25 eV": 14, "1.5 eV": 12, "2 eV": 9.2, "3 eV": 5.4, "5 eV": 3.5}, "plasmonic_quality_−ε1/ε2_at_633_nm": 0.88, "colour_CIELAB": {"L*": 81, "a*": 6, "b*": 4, "C*": 7}, "sunlight_absorbed_by_an_opaque_piece_percent": 32, "daylight_through_a_10_nm_film_percent": 43, "width_of_hyperbolic_range_eV": 0.0, "absorption_of_a_small_sphere_in_water_um2_per_um3": {"400 to 700 nm": 33, "700 to 1350 nm": 6.4}, "mean_interband_ε2_from_800_to_2500_nm": 29}, "structure": {"cell": {"a": 3.804, "c": 11.253}, "sites": [["Ba", "1a", 0, 0, 0], ["Ca", "2g", 0, 0, 0.3442], ["Zn", "1d", 0.5, 0.5, 0.5], ["Zn", "2h", 0.5, 0.5, 0.2046]], "relaxed_in": "r²SCAN", "starting_structure": "a calculated one from the Alexandria database"}, "ground_state": {"method": "r²SCAN", "program": "dft", "energy_above_hull_meV_per_atom": 53, "magnetic_order": "none"}, "notes_on_the_results": {"notes": ["The free electrons' plasma energy is 4.68 eV (5.1 across c and 3.7 along c). The plasmon is given for light polarised across c, where the crystal conducts best. With the transitions between bands, the lowest plasmon lies at 9.18 eV, where that polarisation's ε₁ rises through zero and ε₂, with the free electrons' part, is 0.61.", "For light polarised across c, the ε₂ of the transitions between bands is already over 1 at 0.3 eV, the lowest energy that is looked at, so no onset is given. A clear window, in which it stays under 1 just above the plasmon, is looked for only where the plasmon lies under 5 eV.", "At 633 nm, by axis, ε is −7.5 + 11i across c and −12 + 8.3i along c. Depending on the polarisation, it reflects 61% across c and 74% along c, a contrast of 12 points by the unrounded values.", "Between 0.5 and 5 eV, a small sphere of it in water absorbs with its most prominent peak at 4.16 eV, where its cross-section for each volume is 105 μm² per μm³ and ε is −3.0 + 3.2i for the polarisation that absorbs most. By 5 eV that cross-section has risen further, to 139. The sphere's plasmon needs ε₁ near −3.5 and a small ε₂."]}, "run_times": {"this_property": ["r²SCAN single point with independent-particle optics (6 atoms, 384 k-points, 192-point k-mesh for the optics, 97 bands, k·p interpolation between the k-points): 45 s on 4 vCPUs (AMD EPYC)."]}}